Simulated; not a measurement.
{"formula": "SnO", "space_group": "Pca2_1", "property": "Mössbauer parameters", "of": {"nucleus": "119Sn"}, "method": {"name": "r²SCAN+rVV10", "program": "dft", "known_error": "In our tests its isomer shifts missed 27 measured ones by 0.12 mm/s on average, and its splittings were typically a quarter off, and too large for tin(II)."}, "notes": ["The parameters are for atoms at rest. Velocities are for the γ ray of 23.87 keV. The splitting has the sign of eQVzz, for the excited level's tabulated quadrupole moment Q of −132 mb (Stone, IAEA, INDC(NDS)-0833, 2021).", "The isomer shift is against CaSnO₃ or SnO₂, from the density at the nucleus by a straight line that is fitted to the measured shifts of 27 sites. How well it ranks similar crystals hasn't been tested.", "Spin–orbit coupling is left out, which can move the gradients at and beside Sn. In our tests it moved some heavy elements' by next to nothing, and Bi's in Bi₂Se₃ by over half.", "The remaining notes are on the crystal's structure and ground state.", "The gap in r²SCAN+rVV10 is typically 20 to 30% too narrow, by our tests."], "caution": "The crystal's structure or ground state is in some doubt; see the notes after the results.", "values": {"sites": {"Sn": {"isomer_shift_mm_per_s": 2.71, "quadrupole_splitting_mm_per_s": 2.21, "Vzz_1e21_V_per_m2": -26.4, "asymmetry": 0.24, "Vzz_axis": "at 54° to its shortest bond (to O)"}}}, "structure": {"cell": {"a": 5.343, "b": 5.617, "c": 5.07}, "sites": [["Sn", "4a", 0.0211, 0.2296, 0], ["O", "4a", 0.1267, 0.1008, 0.3729]], "relaxed_in": "r²SCAN+rVV10", "starting_structure": "a calculated one from the Alexandria database"}, "ground_state": {"method": "r²SCAN+rVV10", "program": "dft", "energy_above_hull_meV_per_atom": 59, "magnetic_order": "none"}, "notes_on_the_results": {"notes": ["By Löwdin's projections, Sn's valence shell holds 1.60 s and 1.56 p electrons, of which the p orbital along the axis of Vzz holds 0.74 electrons, and the two across it 0.41 each on average. These counts move charge from anions to cations, so they compare only between sites with like neighbours, and to about 0.03 electron. In our tests such counts followed large changes of a gradient, but not always those of about 10%. In a few test crystals an s electron was worth about +3.6 mm/s of shift, and a p electron −0.4.", "The remaining notes are on the crystal's structure and ground state.", "Another structure of this formula, a measured one (COD 1100021) in space group P4/nmm, lies 20 meV per atom below the crystal."]}, "run_times": {"this_property": ["r²SCAN+rVV10 single point with electric field gradients (8 atoms, 250 k-points): 18 s on 4 vCPUs (AMD EPYC).", "r²SCAN+rVV10 single point (8 atoms, 250 k-points): 25 s on 4 vCPUs (AMD EPYC).", "Together these used 2.9 vCPU-minutes."]}}